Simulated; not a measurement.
{"formula": "BaCuScTe2Se", "space_group": "Cmcm", "property": "point defect", "of": {"defect": "F on Te's site"}, "method": {"name": "HSE06 supercell at one k-point, with the atoms held where r²SCAN+rVV10 left them after a search in PBEsol, and corrected for its size", "program": "VASP 6.6.1, with our DFT code for the band gap and the permittivities, and pydefect 0.10.1 for the correction"}, "notes": ["Charges from +1 to −1 were calculated, in a supercell of 48 atoms whose images lie 9.6 Å apart. There, at one mean-value k-point, away from Γ, VASP relaxed eleven defect structures with PBEsol, and then, with r²SCAN+rVV10, the best at each charge that the defect held. A relaxation stops, often at its first step in the second functional, once it is predicted to gain under 4 meV more in the first or 8 meV in the second, and that gain is counted. One that runs out of steps may have up to 50 meV left. The size correction (after Kumagai and Oba) uses a static permittivity of 15 to 25 by axis.", "Only the nearest neighbours are listed, so longer bonds may be left out.", "A shallow level's depth isn't the hybrid's own, since the model takes its mass and permittivity from the study in r²SCAN.", "The remaining notes are on the crystal's structure and ground state.", "r²SCAN+rVV10 puts Cu's and Ag's filled d levels too high, so such a compound's gap is typically 0.6 to 1.1 eV too narrow, and can close.", "With spin–orbit coupling a gap in r²SCAN+rVV10 is usually too narrow, so it needn't be nearer the real one than the gap without."], "caution": "Some of these results are doubtful; see the notes after them.", "values": {"host_band_gap_eV": 1.01, "stable_charges": [1, 0], "transition_levels": [{"charges": "+1/0", "above_valence_band_eV": 1.0, "below_conduction_band_eV": 0.02, "kind": "shallow donor"}]}, "structure": {"cell": {"a": 4.225, "b": 14.522, "c": 10.556}, "sites": [["Ba", "4c", 0, 0.2656, 0.25], ["Cu", "4c", 0, 0.5277, 0.25], ["Sc", "4a", 0, 0, 0], ["Te", "8f", 0, 0.3652, 0.5535], ["Se", "4c", 0, 0.9393, 0.25]], "relaxed_in": "r²SCAN+rVV10", "starting_structure": "a calculated one from the Open Quantum Materials Database"}, "ground_state": {"method": "r²SCAN+rVV10", "program": "our DFT code", "energy_above_hull_meV_per_atom": 4, "magnetic_order": "none"}, "notes_on_the_results": {"notes": ["VASP then ran HSE06 on two of the defect's structures and on the perfect cell, with the atoms held. Those are the states that were stable in r²SCAN or might become so, and the hybrid hasn't tested any other charge. The valence-band top is the perfect cell's highest level, moved by r²SCAN's step from its k-point to the true top, and the gap of 1.0 eV is HSE06's by our DFT code. These values leave out spin–orbit coupling, which narrows the ground state's gap by 0.14 eV.", "As the Fermi level rises through the gap, the defect's charge goes from +1 to 0. (+1/0) is shallow: no deeper state of its electron was found, and a hydrogen-like model with a calculated band mass of 0.5 free-electron masses binds it by roughly 0.018 eV. No negative state was found to be stable in the gap.", "Counting from the valence-band top, the study from r²SCAN+rVV10's energies, in the same gap, has (+1/0) shallow, about 0.018 eV from the conduction-band bottom by a hydrogen-like model.", "At a charge of +1, it has 2 Sc at 2.14 Å, where Te had 1 Cu at 2.59 Å, 2 Sc at 2.93 Å and 3 Ba at 3.52 Å (of which 3 Ba are now 3.85 to 4.39 Å away and 1 Cu is now 3.52 Å away), and lies 1.0 Å off the site, and one Cu atom has moved 1.2 Å away from the defect's site.", "In HSE06 some of the charge is in a band at a charge of 0, so that state is left out.", "At a charge of −1 the extra electrons spread widely from each of the search's usual starting structures that settled in PBEsol, whose conduction band lies too low. So four distorted starting structures were relaxed again at a k-point where that band lies 0.43 eV higher. The lowest structure that kept those electrons localised was relaxed in r²SCAN+rVV10 at the usual k-point, and kept them there too.", "These further numbers aren't settled. A state at a charge of 0 isn't counted, since some of the charge is in a band. If it is counted, then by HSE06's own states, at +1 and 0, (+1/0) lies 0.24 eV inside the conduction band. The energy of so spread an electron depends on the cell. At its one k-point, the perfect crystal's lowest empty level lies 0.40 eV above the conduction-band bottom, and the electron gains up to 0.10 eV by exchange with itself."], "on_the_method": {"known_error": "Twenty donors' levels were 0.13 eV from measured ones on average, but the eight deeper than 0.1 eV were 0.3 off and the worst 1.2."}}, "run_times": {"this_property": ["Our DFT code, r²SCAN single point, 2 runs (12 atoms): 16 s (48 k-points) and 30 s (144 k-points) on 4 vCPUs (AMD EPYC).", "Our DFT code, r²SCAN single point with band energies (12 atoms, 96 k-points, bands at 99 k-points): 16 s on 16 vCPUs (AMD EPYC).", "Our DFT code, r²SCAN single point with band energies (12 atoms, 96 k-points, bands at 8 k-points): 22 s on 4 vCPUs (AMD EPYC).", "Our DFT code, HSE06 single point with band energies (12 atoms, 81 k-points, bands at 1 k-point): 3.4 min on 16 vCPUs (AMD EPYC).", "Our DFT code, HSE06 single point (12 atoms, 81 k-points): 3.7 min on 16 vCPUs (AMD EPYC).", "Our DFT code, r²SCAN single point with band energies (12 atoms, 81 k-points, bands at 4 k-points): 14 s on 4 vCPUs (Intel Xeon).", "Our DFT code, r²SCAN DFPT Γ-point phonons, permittivity and Born charges with their ground state (12 atoms, 96 k-points, 324-point k-mesh for the density and further k-points of its own for the field's response): 3.1 min on 16 vCPUs (AMD EPYC).", "pydefect, finite-size charge corrections, 12 runs: 2 to 3 s each on 4 vCPUs, summing to 27 s.", "Its runs, timed or not, include those on the perfect crystal, and the semilocal search for the defect's structures."]}}